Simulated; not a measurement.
{"formula": "Rb3VTeSe3", "space_group": "R3m", "property": "refractive index and optical absorption", "method": {"name": "r²SCAN+rVV10 by independent particles, moved to HSE06's gap, without excitons, local fields, phonons or spin–orbit coupling", "program": "dft", "known_error": "In our tests on 54 crystals with direct gaps over 1.2 eV, it missed the refractive index measured below the gap by 3% on average, while Abbe numbers were about a quarter too high, and absorption near the edge was often only half the measured."}, "notes": ["If p, d or f levels of Te form a band edge, spin–orbit coupling mixes them, which can brighten a weak or forbidden transition, though not one that parity forbids.", "The onsets share the error of HSE06's gap. We have no test on such crystals, and in our tests on other compounds of early transition metals HSE06 was usually wider than the measured gap, mostly an edge of absorption, by 0.4 to 1.0 eV.", "Coordinates of k are in the reciprocal axes of the conventional cell.", "The remaining notes are on the crystal's structure and ground state.", "The gap in r²SCAN+rVV10 is typically 20 to 30% too narrow, by our tests."], "caution": "Some of these results are doubtful; see the notes after them.", "values": {"refractive_index_at_long_wavelengths": 2.3, "electronic_permittivity": 5.31, "refractive_index_at_589_nm": 2.98, "refractive_index_at_589_nm_by_polarisation": {"across c": 2.97, "along c": 3.01}, "birefringence_at_long_wavelengths": 0.021, "birefringence_at_589_nm": 0.041, "abbe_number": null, "onset_of_direct_absorption_at_1_per_μm_eV": 2.09, "onset_above_band_gap_eV": 0.03, "onset_of_direct_absorption_at_10_per_μm_eV": 2.28, "direct_absorption_at_589_nm_per_μm": 1.6, "efficiency_of_an_ideal_solar_cell_0.5_μm_thick_by_direct_absorption_percent": 20.8}, "structure": {"cell": {"a": 10.899, "c": 8.166}, "sites": [["Rb", "9b", 0.1453, 0.8547, 0], ["V", "3a", 0, 0, 0.6175], ["Te", "3a", 0, 0, 0.3028], ["Se", "9b", 0.2203, 0.7797, 0.3783]], "relaxed_in": "r²SCAN+rVV10", "starting_structure": "a calculated one from the Open Quantum Materials Database"}, "ground_state": {"method": "r²SCAN+rVV10", "program": "dft", "energy_above_hull_meV_per_atom": 52, "magnetic_order": "none"}, "notes_on_the_results": {"notes": ["Every transition is moved up by 0.68 eV, which makes the least direct gap 2.06 eV, as in HSE06. That is also its band gap.", "The transition across r²SCAN+rVV10's least direct gap, at the zone-boundary point k = (0, 1, 0.5), is weak: its Kane energy 2|p|²/m is 0.32 eV, as a mean over polarisations (0.47 across c and 0.00 along c). That is summed over the 2 transitions within about 0.03 eV of the lowest. The first transition at that point whose mean Kane energy is 1 eV or more lies 2.18 eV higher.", "The polarisations' onsets lie close together: their spread, from where one reaches 1 per μm to where all do, is 0.03 eV.", "Up to 9 eV, the mean ε₂, smoothed by 0.1 eV, has 5 peaks, of which the lowest in energy and the most prominent are 6.1 at 2.6 eV, 5.9 at 3.6 eV, 7.5 at 4.4 eV and 5.3 at 5.9 eV.", "Light of 589 nm lies above the direct gap, so the index there is the real part of a complex one, which we haven't tested and which can change fast with the wavelength. The mean index rises by 0.4363 from 656 to 486 nm, for an Abbe number of 4.6, which doesn't count, since the crystal absorbs at or near those wavelengths.", "Sunlight (AM1.5G) offers 13.2 mA/cm² above the band gap of 2.06 eV, of which a film 500 nm thick on a mirror, with no reflection at its front, absorbs 12.8. With only the radiative loss of a perfect absorber with that gap, a film's efficiency would be 20.8%.", "Spin–orbit coupling, which is left out, narrows the least direct gap by 0.13 eV, and may move the onsets by as much."]}, "run_times": {"this_property": ["HSE06 single point (8 atoms, 4×4×4 k-mesh): 19 s on 16 vCPUs (Intel Xeon).", "r²SCAN+rVV10 single point with independent-particle optics (8 atoms, 4×4×4 k-mesh, 106 bands, k·p interpolation between the k-points): 65 s on 4 vCPUs (Intel Xeon).", "r²SCAN+rVV10 single point with independent-particle optics (8 atoms, 4×4×4 k-mesh, 1 k-point for the optics, 19 empty bands): 47 s on 4 vCPUs (Intel Xeon).", "Together these used 13 vCPU-minutes."]}}